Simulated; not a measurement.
{"material": "Zr3O", "space_group": "P6_322 (182)", "method": "Plane-wave PAW DFT in our DFT code, on a perfect, fully ordered crystal, which may really be disordered, or stable only at another pressure or temperature. The main method, r²SCAN, relaxed it at 0 K within its space group, and searched its primitive cell for a lower electronic or magnetic state. Its Fermi surface is in r²SCAN, PBEsol, LAK (the meta-GGA of Lebeda, Aschebrock and Kümmel), HSE06 and r²SCAN with spin–orbit coupling, all from that structure and any moments, with no further search. Spin–orbit coupling is left out unless it's named. The interpolated bands were cut into sheets at a row of energies, for a thermal mean at 295 K, and Chambers's formula was summed over the electrons' semiclassical orbits on them, without magnetic breakdown. Except in any section on phonons, the scattering isn't calculated. Every state is assumed to have either the same mean free path λ or the same relaxation time, whose size then cancels from the weak-field Hall coefficient. In r²SCAN with spin–orbit coupling the sheets are the program's coarser ones, since the run with the usual ones failed. The Hall tensors for assumed scattering in r²SCAN with spin–orbit coupling, at 295 K, and any bands' parts of them, come instead from further runs, in which our own code summed the weak-field limit of Chambers's formula over the sheets' triangles, with no orbits. Those sheets were cut at the usual accuracy, though in r²SCAN with spin–orbit coupling without the program's optional refinement.", "definitions": "The Hall tensor R is that of E = (R B) × J, and is negative for electrons. Its mean is a third of its trace. The Hall density is 1/|eR|, from that mean, and counts the carriers only for a single round pocket. ρλ is the resistivity times an equal path, and its mean is that of the mean conductivity. The Hall mobility is the size of the mean R over the mean resistivity, so in an anisotropic metal it mixes directions. It's left out where the anisotropy is extreme, or puts it above the mobility for every choice of axes. The ballistic conductance is per area of the named plane. x lies along a, y in the plane of a and b, and z at right angles to both.", "tests": "Our tests, as shares of a Hall tensor's largest component (or of 0.5e-10 m³/C, if that is more), for assumed scattering: in the main method, finer meshes and sheets moved about 4,000 metals' tensors at 0 K by a median 0.3%, about one in 100 by over 10%, and the worst by 56%. Our own sum over the triangles stands in for the orbits where the usual sheets failed, where ρλ differs over tenfold between directions, or where the tensors at 0 and 295 K lie very far apart. In PBEsol, VASP with BoltzTraP2 repeated 131 cells of up to 8 atoms within a median 2.5% for equal paths and 5% for equal times, though a tenth were over about 20% off, and the worst 73%. The finer settings moved the mean transverse magnetoresistance at 100 T nm by a median 0.3% of itself and up to 20%, where it's over 0.001%. HSE06's k-mesh is twice as coarse as the others', and neither it nor the phonons' meshes were tested.", "lab_check": "Our Hall coefficients missed their lab check, which was fixed beforehand for equal paths. In 15 nonmagnetic compounds at room temperature, two of them silicides and none an aluminide, the main method's differed from the measured ones by a median 59%, with one sign wrong, and 5 of 14 elements' signs were wrong too. For equal times the compounds' differed by 57%, with no sign wrong. With the phonons' own scattering they differed by 39%, with no sign wrong, in the 14 that gave a value. Most of the measurements are of films or were read off figures, and three doubtful ones were left out. Other studies of three of our worst misses, which we looked for only afterwards, differ from those used by up to tenfold and lie nearer to ours, so these figures may overstate our errors up to twofold.", "series": ["The O–Zr system: Hall coefficients"], "doubts": ["Some of these results are doubtful; see the notes after them."], "with_the_phonons'_scattering": {"method": "The linearised Boltzmann equation was solved at 295 K, at each functional's own 0 K lattice and without spin–orbit coupling, with harmonic phonons and their couplings from density-functional perturbation theory. It leaves out thermal expansion, anharmonicity, defects and all other scattering. The mean free path is ρλ over the resistivity, averaged over three axes.", "by_method": {"r²SCAN": {"Hall_coefficient_1e-10_m3_C": {"field along a": 0.651, "field along c": 13.4, "mean": 4.91}, "resistivity_uohm_cm": {"along a": 182.0, "along c": 67.4, "mean": 116.0}, "mean_free_path_nm": 1.92, "Hall_mobility_cm2_V_s": 4.2, "cell_lengths_A": [5.651, 5.651, 5.196]}}, "the_resistivity's_lab_check": "This method missed its lab check. At room temperature the main method differed from the measured phonon-limited resistivities of 10 compounds by a factor of 1.6 on average (7 too low). Studies of one compound can differ by 70%. It differed from 16 less certain values, most of which include defects' resistance, by a factor of 1.9 on average (15 too low)."}, "Hall_coefficient_at_295_K_for_assumed_scattering_1e-10_m3_C": {"r²SCAN": {"equal_mean_free_paths": {"field along a": -2.04, "field along c": 11.1, "mean": 2.33}, "equal_relaxation_times": {"field along a": -0.368, "field along c": 9.81, "mean": 3.02}}, "PBEsol": {"equal_mean_free_paths": {"field along a": -0.958, "field along c": 12.0, "mean": 3.35}, "equal_relaxation_times": {"field along a": 0.296, "field along c": 10.9, "mean": 3.84}}, "LAK": {"equal_mean_free_paths": {"field along a": -2.91, "field along c": 8.76, "mean": 0.983}, "equal_relaxation_times": {"field along a": -1.05, "field along c": 8.66, "mean": 2.19}}, "HSE06": {"equal_mean_free_paths": {"field along a": -2.98, "field along c": 9.49, "mean": 1.18}, "equal_relaxation_times": {"field along a": -1.07, "field along c": 9.82, "mean": 2.56}}, "r²SCAN with spin–orbit coupling": {"equal_mean_free_paths": {"field along a": -2.06, "field along c": 11.1, "mean": 2.31}, "equal_relaxation_times": {"field along a": -0.512, "field along c": 9.83, "mean": 2.94}}}, "its_mean_for_equal_paths": {"sign": "All 5 methods with a value have it positive, though they share that assumption.", "range_across_methods_1e-10_m3_C": 2.37, "as_percent_of_their_mean_size": 120.0}, "from_that_mean": {"r²SCAN": {"sign": "as of holes", "Hall_density_1e22_per_cm3": 2.67, "Hall_density_per_atom": 0.48, "Hall_mobility_for_each_nm_of_path_cm2_V_s": 1.11}, "PBEsol": {"sign": "as of holes", "Hall_density_1e22_per_cm3": 1.86, "Hall_density_per_atom": 0.335, "Hall_mobility_for_each_nm_of_path_cm2_V_s": 1.77}, "LAK": {"sign": "as of holes", "Hall_density_1e22_per_cm3": 6.35, "Hall_density_per_atom": 1.14, "Hall_mobility_for_each_nm_of_path_cm2_V_s": 0.441}, "HSE06": {"sign": "as of holes", "Hall_density_1e22_per_cm3": 5.3, "Hall_density_per_atom": 0.952, "Hall_mobility_for_each_nm_of_path_cm2_V_s": 0.52}, "r²SCAN with spin–orbit coupling": {"sign": "as of holes", "Hall_density_1e22_per_cm3": 2.7, "Hall_density_per_atom": 0.484, "Hall_mobility_for_each_nm_of_path_cm2_V_s": 1.09}}, "by_band_in_r²SCAN_for_equal_paths": {"about": "The bands near the Fermi level, upwards in energy, but for those with next to no part. Two that a screw axis sticks together on a face of the zone count as one.", "bands": [{"percent_of_the_conductivity": 34.6, "part_of_the_mean_Hall_coefficient_1e-10_m3_C": 5.73}, {"percent_of_the_conductivity": 65.2, "part_of_the_mean_Hall_coefficient_1e-10_m3_C": -3.2}, {"percent_of_the_conductivity": 0.2, "part_of_the_mean_Hall_coefficient_1e-10_m3_C": -0.198}]}, "magnetoresistance": {"about": "The rise of the resistivity in a field, in % and to no finer than 0.001, for equal paths. It depends only on the field times the path. A mean is over fields and currents along x, y and z. These values have no lab check.", "transverse_mean": {"r²SCAN": {"100 T nm": 1.1, "1000 T nm": 24.0}, "PBEsol": {"100 T nm": 1.2, "1000 T nm": 26.0}, "LAK": {"100 T nm": 0.97, "1000 T nm": 24.0}, "HSE06": {"100 T nm": 1.0, "1000 T nm": 23.0}, "r²SCAN with spin–orbit coupling": {"100 T nm": 1.5, "1000 T nm": 30.0}}, "longitudinal_mean": {"r²SCAN": {"100 T nm": 0.56, "1000 T nm": 10.0}, "PBEsol": {"100 T nm": 0.59, "1000 T nm": 9.9}, "LAK": {"100 T nm": 0.5, "1000 T nm": 9.9}, "HSE06": {"100 T nm": 0.52, "1000 T nm": 9.6}, "r²SCAN with spin–orbit coupling": {"100 T nm": 0.58, "1000 T nm": 9.6}}, "in_r²SCAN_at_100_T_nm": {"field along x": {"current along x": 0.83, "current along y": 2.2, "current along z": 0.81}, "field along y": {"current along x": 2.2, "current along y": 0.82, "current along z": 0.8}, "field along z": {"current along x": 0.32, "current along y": 0.32, "current along z": 0.034}}}, "Fermi_surface": {"r²SCAN": {"rho_lambda_1e-16_ohm_m2": {"along a": 37.4, "along c": 11.2, "mean": 21.0}, "mean_speed_1e5_m_s": 2.57, "ballistic_conductance_1e15_S_m2": {"(0001)": 0.506, "(10-10)": 0.234, "(11-20)": 0.236, "(10-11)": 0.414}}, "PBEsol": {"rho_lambda_1e-16_ohm_m2": {"along a": 32.4, "along c": 10.4, "mean": 19.0}, "mean_speed_1e5_m_s": 2.36, "ballistic_conductance_1e15_S_m2": {"(0001)": 0.555, "(10-10)": 0.271, "(11-20)": 0.273, "(10-11)": 0.454}}, "LAK": {"rho_lambda_1e-16_ohm_m2": {"along a": 38.4, "along c": 12.1, "mean": 22.3}, "mean_speed_1e5_m_s": 2.76, "ballistic_conductance_1e15_S_m2": {"(0001)": 0.468, "(10-10)": 0.223, "(11-20)": 0.225, "(10-11)": 0.387}}, "HSE06": {"rho_lambda_1e-16_ohm_m2": {"along a": 39.6, "along c": 12.2, "mean": 22.6}, "mean_speed_1e5_m_s": 3.23, "ballistic_conductance_1e15_S_m2": {"(0001)": 0.464, "(10-10)": 0.216, "(11-20)": 0.218, "(10-11)": 0.383}}, "r²SCAN with spin–orbit coupling": {"rho_lambda_1e-16_ohm_m2": {"along a": 37.4, "along c": 11.3, "mean": 21.2}, "mean_speed_1e5_m_s": 2.55, "ballistic_conductance_1e15_S_m2": {"(0001)": 0.499, "(10-10)": 0.232, "(11-20)": 0.235, "(10-11)": 0.41}}}, "at_0_K": {"Hall_coefficient_1e-10_m3_C": {"r²SCAN": {"equal_mean_free_paths": {"field along a": -4.39, "field along c": 11.5, "mean": 0.892}, "equal_relaxation_times": {"field along a": -0.528, "field along c": 9.6, "mean": 2.85}}}, "largest_change_of_a_component_with_finer_meshes_and_sheets_in_r²SCAN": {"equal_mean_free_paths": {"1e-10_m3_C": 0.058, "percent_of_the_largest_component": 0.5}, "equal_relaxation_times": {"1e-10_m3_C": 0.032, "percent_of_the_largest_component": 0.3}}}, "copper_calculated_likewise": {"Hall_coefficient_at_295_K_1e-10_m3_C": {"with_the_phonons'_scattering": {"r²SCAN": -0.399, "PBEsol": -0.389, "RPBE": -0.477}, "equal_mean_free_paths": {"r²SCAN": -0.357, "PBEsol": -0.358, "LAK": -0.35, "HSE06": -0.375}, "equal_relaxation_times": {"r²SCAN": -0.452, "PBEsol": -0.453, "LAK": -0.444, "HSE06": -0.472}}, "transverse_magnetoresistance_at_100_T_nm_percent": {"r²SCAN": 0.027, "PBEsol": 0.027, "LAK": 0.027, "HSE06": 0.028}}, "structure_in_r²SCAN": {"conventional_cell": {"lengths_A": [5.6507, 5.6507, 5.1964], "angles_deg": [90.0, 90.0, 120.0]}, "primitive_vectors_A": [[5.6507, 0.0, 0.0], [-2.8254, 4.8937, 0.0], [0.0, 0.0, 5.1964]], "fractional_sites": [["Zr", 0.3401, 0.0, 0.0], ["Zr", 0.0, 0.3401, 0.0], ["Zr", 0.6599, 0.6599, 0.0], ["Zr", 0.6599, 0.0, 0.5], ["Zr", 0.0, 0.6599, 0.5], ["Zr", 0.3401, 0.3401, 0.5], ["O", 0.3333, 0.6667, 0.25], ["O", 0.6667, 0.3333, 0.75]]}, "notes_on_the_results": {"doubts": ["In HSE06 the program warned of a possible lower state, with a gap or unpaired spins, though true metals can get that warning too. None was searched for.", "For a field along at least one axis, the Hall coefficient's sign depends on the scattering.", "In r²SCAN its ρλ differs 3.3-fold between directions, so a polycrystal's Hall coefficient can lie far from this mean."]}, "run_times": ["r²SCAN relaxation of the crystal, with a search for lower electronic states, in our DFT code (8 atoms): 176 s on 32 vCPUs (Intel Xeon).", "r²SCAN Fermi sheets at 295 K, with their orbits in a magnetic field, in our DFT code (8 atoms): 60 s on 16 vCPUs (AMD EPYC 9R45).", "r²SCAN Fermi sheets at 0 K, with their orbits in a magnetic field, in our DFT code, 2 runs (8 atoms): 44 to 59 s each on 16 vCPUs (AMD EPYC, Intel Xeon).", "PBEsol Fermi sheets at 295 K, with their orbits in a magnetic field, in our DFT code (8 atoms): 181 s on 16 vCPUs (Intel Xeon).", "LAK Fermi sheets at 295 K, with their orbits in a magnetic field, in our DFT code (8 atoms): 62 s on 16 vCPUs (AMD EPYC).", "HSE06 Fermi sheets at 295 K, with their orbits in a magnetic field, in our DFT code (8 atoms): 117 s on 16 vCPUs (AMD EPYC).", "r²SCAN with spin–orbit coupling Fermi sheets at 295 K, with their orbits in a magnetic field, in our DFT code, in which at least one calculation stopped for want of memory: 83 s on 16 vCPUs (AMD EPYC).", "r²SCAN with spin–orbit coupling Fermi sheets at 295 K, with their orbits in a magnetic field, in our DFT code (8 atoms): 150 s on 16 vCPUs (AMD EPYC 9755).", "r²SCAN phonons and their Hall coefficient, in our DFT code (8 atoms): 1,498 s on 32 vCPUs (Intel Xeon).", "r²SCAN with spin–orbit coupling Fermi sheets at 295 K, for the sum over their triangles, in our DFT code (8 atoms): 78 s on 16 vCPUs (AMD EPYC)."]}